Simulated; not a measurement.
{"formula": "Ca6MgRh2", "space_group": "Immm", "property": "magnetic ground state among collinear orders", "method": {"name": "r²SCAN", "program": "dft", "known_error": "On metals with no moment on V to Ni or in an f shell in our tests, it told rightly whether a magnet has a net moment or is an antiferromagnet in 4 of 7, gave moments to 7 of 18 that have no magnetic order, and made weak magnets' moments several times too large. Its competing phases and elements may have used any of our builds. Put on one zero, their energies agreed within 0.13 meV per atom in nine of ten, but about one magnetic run in fifty ended in another state."}, "notes": ["The moments are spins alone, and a site's is that within a sphere whose radius is about 0.4 of its atom's shortest bond.", "A label such as Ca1 counts that element's sites, in the structure's order."], "structure": {"cell": {"a": 9.814, "b": 9.805, "c": 11.012}, "sites": [["Ca", "8l", 0, 0.2071, 0.243], ["Ca", "8m", 0.3274, 0, 0.3396], ["Ca", "8n", 0.2948, 0.1781, 0], ["Mg", "2a", 0, 0, 0], ["Mg", "2c", 0.5, 0.5, 0], ["Rh", "4g", 0, 0.284, 0], ["Rh", "4j", 0.5, 0, 0.1253]], "relaxed_in": "r²SCAN", "starting_structure": "a calculated one from the Alexandria database"}, "values": {"magnetic_order": "antiferromagnetic", "kind_of_order_is_decided_in_this_method": true, "net_moment_μB_per_formula_unit": 0.0, "site_moments_μB": {"Ca1": [0.01, -0.01], "Rh2": [0.06, -0.06]}}, "ground_state": {"method": "r²SCAN", "program": "dft", "energy_above_hull_meV_per_atom": 26}, "notes_on_the_results": {"notes": ["Spins are opposed in all of the Rh2–Rh2 pairs at 2.76 Å. Each spin is spread over several atoms or lies between them. The spin density's absolute value adds up to 1.03 μB per formula unit, and the moments within atomic spheres, without their signs, to 0.08. The state that counts as parallel spins has a net moment of 0.51 μB per formula unit, though part of that state's own spin density is opposed, so that its absolute value adds up to 0.80. DFT often gives a metal weak moments that the real one lacks, so this one's may not be real.", "This is the lowest state found from 14 collinear starts. With the full k-points, and relaxed only where that promised a gain, this state lies 15.1 meV per magnetic atom below parallel spins. Relaxing this order promised next to no gain, so its structure is the one to which the parallel start relaxed. Most of the moment lies outside the spheres of the atoms that count as magnetic, so these energies aren't couplings between those atoms' spins. The atoms that count as magnetic here are half of the Rh."]}}